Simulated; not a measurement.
{"formula": "Sr6RhSb2", "space_group": "P-62m", "property": "magnetic moments under pressure", "method": {"name": "r²SCAN+rVV10, from cells of slightly less and more volume with the shape and atoms relaxed, at 0 K", "program": "dft", "known_error": "In our tests of r²SCAN on three strongly magnetic metals, the net moment's fall with pressure was within 12% of the measured one in two of them, but three times too small in YFe₂, and in 29 crystals whose d ln m/d ln V was 1 or more, another meta-GGA found no magnetic order in half, and typically differed by a factor of two in the rest."}, "notes": ["The values leave out spin–orbit coupling.", "The remaining notes are on the crystal's structure and ground state.", "r²SCAN+rVV10 can give a metal moments that are too large, or that the real one lacks, and can choose the wrong order."], "caution": "The crystal's structure or ground state is in some doubt; see the notes after the results.", "values": {"log_moment_slope_with_log_volume": 2.2, "hydrostatic_bulk_modulus_GPa": 32.7}, "structure": {"cell": {"a": 8.703, "c": 4.754}, "sites": [["Sr", "3f", 0.4078, 0, 0], ["Sr", "3g", 0.7571, 0, 0.5], ["Rh", "1a", 0, 0, 0], ["Sb", "2d", "1/3", "2/3", 0.5]], "relaxed_in": "r²SCAN+rVV10", "starting_structure": "a calculated one from the Alexandria database"}, "ground_state": {"method": "r²SCAN+rVV10", "program": "dft", "energy_above_hull_meV_per_atom": 57, "magnetic_order": "antiferromagnetic"}, "notes_on_the_results": {"notes": ["With 2% less and more volume (steps of 0.02 in ln V), and the shape and atoms relaxed, in the same magnetic order, the pressure changes by +0.68 and −0.63 GPa, which is a bulk modulus of 32.7 GPa. Each 1% of volume changes a by 0.30% and c by 0.40%.", "The integral of the spin density's size, which is 0.24 μB per atom, changes by −4.35% when squeezed and by +4.44% when stretched, so d ln m/d ln V is 2.20.", "The remaining notes are on the crystal's structure and ground state.", "The ground state leaves out spin–orbit coupling, which is strong on Rh, and can change or remove the moments, and with them the order and any gap."]}, "run_times": {"this_property": ["r²SCAN+rVV10 relaxation in a fixed cell, 5 runs (18 atoms, 6×6×6 k-mesh, spin-polarised): from 46 s (1 step) to 93 s (3 steps) on 16 vCPUs, summing to 5.2 min."]}}